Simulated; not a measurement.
{"formula": "CsNaN4", "space_group": "I4_1/amd", "property": "plasma frequency and Fermi velocity", "method": {"name": "r²SCAN", "program": "The DFT code and BoltzTraP2 26.3.1", "known_error": "In our tests on 28 metals, its plasma frequencies missed the measured ones by 13% in the median and were mostly too high, most of all in the magnets Fe and FeSn, at 1.7 and 2.6 times the measured."}, "notes": ["BoltzTraP2 interpolated the bands from 288 irreducible k-points. The sums over the Fermi surface are at 300 K, without spin–orbit coupling. The plasma frequency is Drude's, unscreened. All electrons are taken to have one mean free path λ, which isn't calculated. Correlations that make electrons heavier are left out.", "These are the figures of the magnetic order that is given, and can change much with that order.", "The remaining notes are on the crystal's structure and ground state.", "r²SCAN can give a metal moments that are too large, or that the real one lacks, and can choose the wrong order."], "structure": {"origin_choice": 2, "cell": {"a": 6.166, "c": 12.078}, "sites": [["Cs", "4a", 0, 0.75, 0.125], ["Na", "4b", 0, 0.25, 0.375], ["N", "16h", 0, 0.1552, 0.6075]], "relaxed_in": "r²SCAN", "starting_structure": "a calculated one from the Alexandria database"}, "values": {"plasma_frequency_eV": 1.91, "rms_fermi_velocity_1e5_m_per_s": 3.06, "resistivity_times_mean_free_path_1e-16_ohm_m2": 45.6, "lowest_plasma_frequency_eV": 1.02, "highest_plasma_frequency_eV": 2.22, "resistivity_times_mean_free_path_along_best_axis_1e-16_ohm_m2": 34.4, "resistivity_times_mean_free_path_along_worst_axis_1e-16_ohm_m2": 131, "spin_polarisation_of_current_percent": -7}, "ground_state": {"method": "r²SCAN", "program": "dft", "energy_above_hull_meV_per_atom": 42, "magnetic_order": "ferromagnetic", "kind_of_order_is_decided_in_this_method": false}, "notes_on_the_results": {"notes": ["The plasma frequency is 2.22 eV in the ab plane and 1.02 along c, with a root mean square of 1.91.", "The resistivity times λ is 34.4 × 10⁻¹⁶ Ω m² in the ab plane and 131 along c, with a harmonic mean of 45.6.", "The mean plasma frequency is 1.30 eV for the majority spin and 1.39 eV for the minority spin, which add in squares. In these sums the two spins have 0.21 and 0.07 states per eV and atom, with root-mean-square velocities of 2.42 and 4.40 × 10⁵ m/s. With one relaxation time, the current's spin polarisation is 7%, in favour of the minority spin."]}, "run_times": {"this_property": ["r²SCAN single point with band energies, 5 runs (12 atoms, 392 k-points, spin-polarised): from 10 s (bands at 46 k-points) to 52 s (bands at 320 k-points) on 16 vCPUs, summing to 2.5 min.", "BoltzTraP2, band interpolation and Boltzmann transport, 3 runs (12 atoms, 12 bands): from 4 s (46 irreducible k-points) to 4 s (288 irreducible k-points) on 4 vCPUs (AMD EPYC), summing to 12 s.", "Together these used 40 vCPU-minutes."]}}